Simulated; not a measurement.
{"formula": "BaCaO2", "space_group": "Pnma", "property": "point defect", "of": {"defect": "Mn on Ca's site"}, "method": {"name": "r²SCAN supercell at one k-point, searched from several starting structures in PBEsol, corrected for its size, and set against HSE06's band edges", "program": "VASP 6.6.1, with our DFT code for the band edges and the permittivity, and pydefect 0.10.1 for the correction", "known_error": "Twenty-nine levels of Ti to Cu, nearly all in tetrahedral semiconductors, were 0.2 eV from measured ones on average, but both in gaps of over 3.5 eV were 0.8 too high; formation energies were 0.5 eV off for Schottky and Frenkel pairs, nearly all in halides, and a like calculation of neutral oxygen vacancies was 0.8 eV off."}, "notes": ["Charges from +3 to −1 were calculated, in a supercell of 64 atoms whose images lie 9.7 Å apart. There, at one mean-value k-point, away from Γ, VASP relaxed 32 defect structures with PBEsol, and then, with r²SCAN, the best at each charge that the defect held. A relaxation stops, often at its first step in the second functional, once it is predicted to gain under 4 meV more in the first or 8 meV in the second, and that gain is counted. One that runs out of steps may have up to 50 meV left. The size correction (after Kumagai and Oba) uses a static permittivity of 15.0 to 18.8 by axis.", "Where Mn has a partly filled d or f shell, its levels are less sure, since r²SCAN misplaces such a shell.", "The remaining notes are on the crystal's structure and ground state.", "The gap in r²SCAN is typically 20 to 30% too narrow, by our tests."], "caution": "Some of these results are doubtful; see the notes after them.", "values": {"host_band_gap_eV": 4.27, "stable_charges": [3, 2, 1, 0], "transition_levels": [{"charges": "+3/+2", "above_valence_band_eV": 0.66, "below_conduction_band_eV": 3.61}, {"charges": "+2/+1", "above_valence_band_eV": 1.33, "below_conduction_band_eV": 2.93}, {"charges": "+1/0", "above_valence_band_eV": 2.31, "below_conduction_band_eV": 1.96}], "formation_energy_with_fermi_level_at_valence_band_top_eV": {"+3": -4.09, "+2": -3.43, "+1": -2.1, "0": 0.21, "-1": 4.5}, "formation_energy_with_fermi_level_in_mid_gap_eV": 0.04, "growth_for_these_energies": {"favours_the_defect": "most", "chemical_potentials_from_elements_at_0_K_eV": {"Mn": -0.2, "Ca": -2.33}, "in_equilibrium_with": ["the phases into which the crystal would decompose, in its place", "solid BaO from the Materials Project", "solid CaO from the Materials Project", "solid Ba₂MnO₃ from the Materials Project"]}, "unpaired_electrons": {"+3": 2, "+2": 3, "+1": 4, "0": 5}, "capture_of_a_carrier": {"charge_before": 0, "captures": "hole", "zero_phonon_line_eV": 2.31, "relaxation_energy_eV": null, "mean_phonon_energy_meV": null, "huang_rhys_factor": null, "classical_barrier_to_nonradiative_capture_eV": null, "emission_peak_if_radiative_eV": null, "emission_width_at_300_K_eV": null}}, "structure": {"cell": {"a": 6.256, "b": 3.713, "c": 12.127}, "sites": [["Ba", "4c", 0.0896, 0.25, 0.1421], ["Ca", "4c", 0.413, 0.25, 0.8926], ["O", "4c", 0.1561, 0.25, 0.752], ["O", "4c", 0.2158, 0.25, 0.4817]], "relaxed_in": "r²SCAN", "starting_structure": "a calculated one from the Materials Project"}, "ground_state": {"method": "r²SCAN", "program": "our DFT code", "energy_above_hull_meV_per_atom": 59, "magnetic_order": "none"}, "notes_on_the_results": {"notes": ["Aligned by the mean electrostatic potential, HSE06's valence-band top lies 0.72 eV below r²SCAN's, and its conduction-band bottom 0.33 eV above r²SCAN's, whose gap is 3.22 eV with the supercell's settings. Unless it is said below, a deep level stays put while those edges move, so its depth changes by that edge's shift.", "No negative state was found to be stable in the gap (though the crossing (0/−1) lies only 0.02 eV inside the conduction band).", "At a charge of +3, with two unpaired electrons and 92% of the atoms' spin on one Mn, it has 5 O at 1.74 to 2.05 Å, where Ca had 5 O at 2.29 to 2.43 Å. At a charge of +2, with three unpaired electrons and 96% of the atoms' spin on one Mn, it has 5 O at 1.86 to 2.06 Å, where Ca had 5 O at 2.29 to 2.43 Å. At a charge of +1, with four unpaired electrons and 96% of the atoms' spin on one Mn, it has 5 O at 1.95 to 2.11 Å, where Ca had 5 O at 2.29 to 2.43 Å. At a charge of 0, with five unpaired electrons and 94% of the atoms' spin on one Mn, it has 4 O at 2.09 to 2.25 Å, where Ca had 5 O at 2.29 to 2.43 Å (of which 1 O is now 2.69 Å away).", "These energies put the crystal 59 meV per atom above its competing phases of other formulas, so it is taken as level with them, which narrows the chemical potentials' range or fixes them.", "At a charge of 0 the defect can capture a hole from the valence-band top, which frees 2.31 eV. The energy that the atoms then give to phonons is uncertain, since before they move the captured carrier may lie partly in a band, so it isn't given, and nor is what follows from it. Any error in HSE06's gap passes into these energies. Transitions within Mn's own d or f shells weren't calculated. The hole is taken from its band's edge, though by this method it first traps itself in this crystal, by 0.44 eV, which would lower the zero-phonon line by as much.", "O₂ is taken as no richer than at 1000 K and 1 bar, and all else is at 0 K. Elemental Mn is taken as antiferromagnetic, body-centred cubic δ-Mn. That came out below α-Mn, the real form at room temperature, in the collinear magnetic orders that we calculated. With the Fermi level less than 2.10 eV above the valence-band top its energy is below zero, so it would form until it had pushed the Fermi level back. No growth is in equilibrium with so unstable a crystal. Its own atoms' chemical potentials are on average 0.06 eV higher than those that are used, and one element's may be many times that, which would shift the formation energies, but not the levels.", "The level (+3/+2) lies inside r²SCAN's own valence band, and would leave the gap if it moved with that edge to HSE06's. Only the nearest neighbours are listed, so longer bonds may be left out. HSE06 often makes so wide a gap too narrow, by a few tenths of an eV or, in the widest, by over 2 eV, so levels may lie further from one edge or both than is given, and one just inside the true gap may be missed. The edges' error also passes into the formation energies of charged states, and of those with a shallow or localised carrier."]}, "run_times": {"this_property": ["Our DFT code, r²SCAN single point (16 atoms, 30 k-points): 11 s on 4 vCPUs (AMD EPYC).", "Our DFT code, HSE06 single point with band energies (16 atoms, 30 k-points, bands at 1 k-point): 40 s on 16 vCPUs (AMD EPYC).", "Our DFT code, r²SCAN single point with band energies (16 atoms, 64 k-points, bands at 4 k-points): 14 s on 4 vCPUs (AMD EPYC).", "Our DFT code, r²SCAN DFPT Γ-point phonons, permittivity and Born charges with their ground state (16 atoms, 30 k-points, further k-points of its own for the field's response): 34 s on 16 vCPUs (AMD EPYC).", "pydefect, finite-size charge corrections, 32 runs: 2 to 5 s each on 4 vCPUs (AMD EPYC), summing to 87 s.", "Its runs, timed or not, include those on the perfect crystal, and any on an element, but not those behind its hull of competing phases."]}}